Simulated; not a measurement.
{"formula": "RbK5Br6", "space_group": "C2/m", "property": "spin–orbit splittings at the band edges", "method": {"name": "r²SCAN with spin–orbit coupling", "program": "dft", "known_error": "In our tests on 11 semiconductors with no atom heavier than tellurium, r²SCAN's split-off energies were typically 5% under the measured ones (in Carrier and Wei, arXiv:cond-mat/0403409), while its gaps are usually too narrow, and its spin splittings have had only one test against measurement (Sakano et al., arXiv:1205.3005)."}, "notes": ["The bands, and so the gap, were made self-consistent with spin–orbit coupling, with no atom moved.", "The crystal has an inversion, which with time reversal keeps every level twofold, so no band's spins are split.", "The remaining notes are on the crystal's structure and ground state.", "The gap of a halide in r²SCAN+rVV10 is typically 25 to 35% too narrow, by our tests."], "values": {"r²SCAN_gap_without_the_coupling_eV": 5.11, "r²SCAN_gap_with_the_coupling_eV": 4.95, "valence_top_at": "Γ", "conduction_bottom_at": "Γ", "valence_spin_splitting_meV": 0, "valence_spin_splitting_coefficient_α_eV_Å": 0, "conduction_spin_splitting_meV": 0, "conduction_spin_splitting_coefficient_α_eV_Å": 0}, "structure": {"cell": {"a": 8.077, "b": 13.987, "c": 8.074, "beta": 109.49}, "sites": [["Rb", "2a", 0, 0, 0], ["K", "2d", 0, 0.5, 0.5], ["K", "4g", 0, 0.3329, 0], ["K", "4h", 0, 0.1649, 0.5], ["Br", "4i", 0.2563, 0, 0.746], ["Br", "8j", 0.2446, 0.3296, 0.7456]], "relaxed_in": "r²SCAN+rVV10", "starting_structure": "a calculated one from the Alexandria database"}, "ground_state": {"method": "r²SCAN+rVV10", "program": "dft", "energy_above_hull_meV_per_atom": 3, "magnetic_order": "none"}, "notes_on_the_results": {"notes": ["Without the coupling, the valence edge at Γ has three levels within 4.4 meV. With it, the second pair of levels there lies 2.4 meV lower than the first, and the third 365 meV lower. The closest fit to one threefold level has a split-off energy of 364 meV. That doesn't count as a value, since without the coupling another level lies 339 meV lower, and the coupling here may be strong enough to mingle the two.", "Without the coupling, the conduction edge isn't a threefold level that lies clear of the other bands, so it gets no split-off energy."]}, "run_times": {"this_property": ["r²SCAN single point, 2 runs (12 atoms): 7 s (3×3×3 k-mesh) and 20 s (96 k-points) on 4 vCPUs.", "r²SCAN single point with band energies (12 atoms, 3×3×3 k-mesh, bands at 75 k-points): 6 s on 16 vCPUs (AMD EPYC).", "r²SCAN single point with band energies (12 atoms, 3×3×3 k-mesh, bands at 5 k-points): 20 s on 4 vCPUs (Intel Xeon).", "r²SCAN+SOC single point with band energies (12 atoms, 3×3×3 k-mesh, with a search for the band edges over many further k-points): 8 s on 16 vCPUs (AMD EPYC).", "Together these used 6.9 vCPU-minutes."]}}